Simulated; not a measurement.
{"formula": "C10H18N2S2", "space_group": "C2/c", "property": "Bader charges", "method": {"name": "r²SCAN+rVV10, with Bader's analysis of the density", "program": "our DFT code", "known_error": "In our tests on over 100 crystals, our DFT code's and VASP's mean charges of an element differed by 0.01 e in the median, and by about 0.3 e at most, in perchlorates, where our DFT code's match a calculation with all the electrons."}, "notes": ["Sites are numbered by element in the order of the structure's list, and are given only where an element's atoms differ by 0.05 e or more.", "A Bader charge is not an oxidation state: in a salt it's usually smaller, and in an alloy it also counts how the atoms share the space.", "Our own script averages the atoms' charges, and gives any maximum of the density on a bond between two like atoms of a non-metal or metalloid to those atoms."], "caution": "The crystal's structure or ground state is in some doubt; see the notes after the results.", "structure": {"cell": {"a": 17.688, "b": 7.072, "c": 9.41, "beta": 93.62}, "sites": [["C", "8f", 0.0378, 0.0258, 0.2159], ["C", "8f", 0.0406, 0.3573, 0.2785], ["C", "8f", 0.1473, 0.3271, 0.0355], ["C", "8f", 0.1524, 0.2089, 0.1711], ["C", "8f", 0.2071, 0.2908, 0.2864], ["H", "8f", 0.0441, 0.3576, 0.395], ["H", "8f", 0.0692, 0.4824, 0.2414], ["H", "8f", 0.1078, 0.2646, -0.0453], ["H", "8f", 0.1294, 0.4718, 0.0566], ["H", "8f", 0.1697, 0.0656, 0.1453], ["H", "8f", 0.1929, 0.4372, 0.3107], ["H", "8f", 0.2066, 0.208, 0.3844], ["H", "8f", 0.2031, 0.3362, -0.0071], ["H", "8f", 0.2646, 0.2896, 0.2505], ["N", "8f", 0.0766, 0.1875, 0.2253], ["S", "8f", 0.0665, 0.1682, 0.6336]], "relaxed_in": "r²SCAN+rVV10", "starting_structure": "a measured one from the Crystallography Open Database"}, "values": {"mean_charges_e": {"C": 0.18, "H": 0.04, "N": -1.24, "S": 0.02}, "charges_of_unlike_sites_e": {"C1": 0.26, "C2": 0.33, "C3": -0.03, "C4": 0.36, "C5": -0.03, "H1": 0.06, "H2": 0.08, "H3": 0.05, "H4": 0.01, "H5": 0.07, "H6": 0.01, "H7": 0.03, "H8": 0.01, "H9": 0.03}, "mean_basin_volumes_Å3": {"C": 8.7, "H": 6.6, "N": 10.6, "S": 31.3}}, "ground_state": {"method": "r²SCAN+rVV10", "program": "our DFT code", "energy_above_hull_meV_per_atom": 125, "magnetic_order": "none"}, "notes_on_the_results": {"notes": ["The remaining notes are on the crystal's structure and ground state.", "The crystal's relaxation moved far from the starting structure.", "Its volume ends 8% smaller than in the measured structure from which it began. The calculation leaves out thermal and zero-point expansion.", "In our tests on crystals of molecules, so narrow a gap in r²SCAN+rVV10 was typically 25 to 40% narrower than HSE06's, which may itself be too narrow."]}, "run_times": {"this_property": ["Our DFT code, r²SCAN+rVV10 single point with Bader charges (64 atoms, 80 k-points): 31 s on 16 vCPUs (AMD EPYC)."]}}